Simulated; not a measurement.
{"formula": "Zr3WN6", "space_group": "Cmc2_1", "property": "electronic permittivity and Born charges", "method": {"name": "HSE06 perturbation theory, with the ions held, on the structure from r²SCAN", "program": "dft", "known_error": "In our tests of HSE06 on 19 crystals without moments, the electronic permittivity was typically 2% from the measured one, and at worst 35% too low."}, "notes": ["The indices and the reflectance, at normal incidence, hold well below the gap and above the vibrations, and the polarisability is by Clausius and Mossotti's relation. A single permittivity is a mean over directions, and the single index and the reflectance follow from the mean electronic permittivity. The principal indices are listed lowest first, and the birefringence is their spread.", "Tensors have x along a and y in the plane of a and b, and a Born tensor is that of the atom at its site's listed position, with a row for each direction of the field. An element's sites are numbered in the structure's order.", "The structure's stability wasn't tested in HSE06.", "The values leave out spin–orbit coupling.", "The remaining notes are on the crystal's structure and ground state.", "The gap in r²SCAN is typically 20 to 30% too narrow, by our tests."], "structure": {"cell": {"a": 8.592, "b": 10.934, "c": 5.321}, "sites": [["Zr", "4a", 0, 0.0951, 0], ["Zr", "8b", 0.1953, 0.4041, 0.0538], ["W", "4a", 0, 0.299, 0.5816], ["N", "4a", 0, 0.2875, 0.2274], ["N", "4a", 0, 0.4568, 0.7186], ["N", "8b", 0.1616, 0.019, 0.2777], ["N", "8b", 0.1631, 0.2299, 0.7531]], "relaxed_in": "r²SCAN", "starting_structure": "a calculated one from the Alexandria database"}, "values": {"electronic_permittivity": 7.97, "refractive_index": 2.82, "principal_refractive_indices": [2.74, 2.81, 2.914], "birefringence": 0.174, "reflectance_below_the_gap": 0.227, "electronic_polarisability_Å3_per_formula_unit": 20.9, "electronic_permittivity_tensor": [[7.9, 0, 0], [0, 7.51, 0], [0, 0, 8.49]], "born_charges_e": [{"site": "Zr1", "mean": 4.85, "tensor": [[4.45, 0, 0], [0, 4.32, -0.48], [0, -0.15, 5.78]]}, {"site": "Zr2", "mean": 5.42, "tensor": [[5.83, 0.8, 0.52], [0.4, 5.03, -0.16], [-0.11, -0.08, 5.41]]}, {"site": "W", "mean": 4.4, "tensor": [[3.74, 0, 0], [0, 4.08, -0.64], [0, -0.05, 5.38]]}, {"site": "N1", "mean": -3.67, "tensor": [[-2.75, 0, 0], [0, -2.77, 0.48], [0, 0.25, -5.48]]}, {"site": "N2", "mean": -3.04, "tensor": [[-2.67, 0, 0], [0, -4.09, -0.41], [0, -0.22, -2.36]]}, {"site": "N3", "mean": -3.79, "tensor": [[-3.89, -0.38, -0.49], [-0.11, -2.91, -0.49], [-0.19, -0.36, -4.56]]}, {"site": "N4", "mean": -2.91, "tensor": [[-3.32, 0.83, -0.56], [1.16, -2.89, 0.09], [-0.46, 0.25, -2.51]]}]}, "ground_state": {"method": "r²SCAN", "program": "dft", "energy_above_hull_meV_per_atom": 0, "magnetic_order": "none"}, "run_times": {"this_property": ["HSE06 single point (20 atoms, 16 k-points): 20 s on 16 vCPUs (AMD EPYC).", "HSE06 DFPT permittivity and Born charges with their ground state (20 atoms, 16 k-points, further k-points of its own for the field's response): 95 s on 16 vCPUs (AMD EPYC).", "Together these used 31 vCPU-minutes."]}}